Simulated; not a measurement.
{"formula": "YbCdTiSbO7", "space_group": "Imma", "property": "magnetic ground state among collinear orders", "method": {"name": "r²SCAN", "program": "dft", "known_error": "On compounds of Ce, Yb and the actinides in our tests, it told rightly whether a magnet has a net moment or is an antiferromagnet in 29 of 41, and gave moments to 30 of 43 that have no magnetic order. Its competing phases and elements may have used any of our builds. Put on one zero, their energies agreed within 0.13 meV per atom in nine of ten, but about one magnetic run in fifty ended in another state."}, "notes": ["The moments are spins alone, and a site's is that within a sphere whose radius is about 0.4 of its atom's shortest bond.", "A label such as O1 counts that element's sites, in the structure's order.", "The values with spin–orbit coupling rest on a further run, with no atom moved and the spins started along c. All the others leave it out.", "r²SCAN binds trivalent Yb too weakly, by about 0.6 eV for each Yb atom beyond its usual error, and divalent YbCl₂ by 0.4, in our tests against measurement. It also puts Yb's filled 4f levels too high, which narrows the gap of a compound of divalent Yb or closes it.", "Beside the open 4f shell of trivalent Ce, Eu or Yb, the gap in r²SCAN usually opens at the 4f levels, and was 4 to 8 times too narrow in our tests on five oxides.", "With spin–orbit coupling a gap in r²SCAN is usually too narrow, so it needn't be nearer the real one than the gap without."], "caution": "Some of these results are doubtful; see the notes after them.", "values": {"magnetic_order": "ferromagnetic", "kind_of_order_is_decided_in_this_method": false, "net_moment_μB_per_formula_unit": 1.0, "magnetisation_T": 0.088, "site_moments_μB": {"Yb": 0.9, "O1": 0.06}, "with_spin_orbit": {"sizes_of_spin_moments_μB": {"Yb": 0.83}, "net_spin_moment_μB_per_formula_unit": 0.92}, "without_it_on_the_same_k_points": {"sizes_of_spin_moments_μB": {"Yb": 0.9}, "net_spin_moment_μB_per_formula_unit": 1.0}, "list_of_orders": [{"order": "spins opposed in none of the Yb–Yb pairs at 3.66 Å, half at 6.19 Å and all at 7.09 Å", "energy_meV_per_magnetic_atom": -0.2}, {"order": "spins opposed in none of the Yb–Yb pairs at 3.66 Å, all at 6.19 Å and none at 7.09 Å", "energy_meV_per_magnetic_atom": -0.1}, {"order": "parallel spins", "energy_meV_per_magnetic_atom": 0}, {"order": "spins opposed in half of the Yb–Yb pairs at 3.66 Å, half at 6.19 Å and all at 7.09 Å", "energy_meV_per_magnetic_atom": 0.2}, {"order": "spins opposed in all of the Yb–Yb pairs at 3.66 Å, half at 6.19 Å and all at 7.09 Å", "energy_meV_per_magnetic_atom": 0.5}]}, "structure": {"cell": {"a": 7.089, "b": 7.317, "c": 10.157}, "sites": [["Yb", "4a", 0, 0, 0], ["Cd", "4c", 0.25, 0.25, 0.25], ["Ti", "4d", 0.25, 0.25, 0.75], ["Sb", "4b", 0, 0, 0.5], ["O", "4e", 0, 0.25, 0.1187], ["O", "4e", 0, 0.25, 0.4206], ["O", "4e", 0, 0.25, 0.8236], ["O", "16j", 0.2065, 0.0549, 0.6216]], "relaxed_in": "r²SCAN", "starting_structure": "a calculated one from the Alexandria database"}, "ground_state": {"method": "r²SCAN", "program": "dft", "energy_above_hull_meV_per_atom": 0}, "notes_on_the_results": {"notes": ["By their coarse meshes of k-points, the list's energies can be several meV off.", "The lowest orders that were compared lie within 1 meV per magnetic atom of each other, so in this method the crystal would order only below about 10 K, if at all, unless other pairs of spins couple more strongly.", "The magnetic order is undecided, since the lowest states are too close to rank with confidence. One of them has opposed spins and no net moment, and the values are for another.", "No state is clearly lower than this one, of those found from ten collinear starts. The list's distances and energies, per Yb, are from rougher runs with fewer k-points, on the structure relaxed from parallel spins. With the full k-points, and relaxed only where that promised a gain, the best other state lies 0.2 meV per Yb lower. That is so slight that parallel spins are shown by convention. In the rougher runs, an opposed order at +0.5 meV per Yb has a gap in r²SCAN that is 0.15 eV wider than parallel spins'. The list leaves out further states, from +0.3 up."]}}